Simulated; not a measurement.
{"formula": "Pu3PtIn3Ge2", "space_group": "P-62m", "property": "orbital make-up of the electronic states", "method": {"name": "r²SCAN, with Löwdin's projections of the states", "program": "our DFT code", "known_error": "In our tests on 61 crystals, our DFT code and VASP agreed within 0.05 eV on a centre and 1 point on a share nine times in ten, but another choice of orbitals often changes a share by 10 to 60% of itself, and typically moves a centre by 0.1 eV, or by 0.3 for an early metal's d and 0.7 for a metal's p."}, "notes": ["Our DFT code projects the states on free atoms' orbitals, made orthogonal by Löwdin's method, and our own script averages over energy, so counts and shares are approximate.", "A shell's centre is the mean energy of the middle 80% of its filled states, over all its element's atoms, and its marks are the means around their 10% and 90% points. Its count includes its share of the bonds, so a formally empty shell has one too.", "Energies are from the Fermi level, and states are counted down to −12 eV, or −17 for Pu 6d, In 5s, In 5p, Ge 4s and Ge 4p. A shell may have gaps between its marks, so its centre is a mean and needn't be a level. Weight in a distant band can pull a mark far out, and the centre too.", "In reality the 5f states of Pu are much changed by spin–orbit coupling and by correlation, which are left out, so their figures are only a rough guide.", "Densities of states are of both spins, and are converged to about 5%, except beside narrow peaks and in dips. Those at the Fermi level are averaged over about 0.1 eV, so beside a steep edge they take in its tail.", "The rest of the states lies in shells that aren't named, such as most elements' outer s, or in no orbital, as between the atoms. Most metals' empty p shells aren't projected on, so their neighbours' counts and shares take in part of that weight.", "The d shell of Pu is wide enough to take in part of the neighbours' states, so its weight in the filled states and at the Fermi level can be too high.", "These states are calculated without spin–orbit coupling, which would split In 5p and Pt 5d.", "The remaining notes are on the crystal's structure and ground state.", "A partly filled 5f shell has several states in r²SCAN, and a calculation can end in one that is up to 0.1 eV per atom above the lowest, with another gap and another ranking of the magnetic orders. In our tests, r²SCAN's volumes for metals with moments on plutonium ran from 6% too small to 10% too large.", "The ground state's moments on plutonium are the spins alone, without the orbital moments that spin–orbit coupling brings. The real moments on plutonium, and their order, may be quite different, and in many such metals they vanish.", "DFT can miss strong correlation in the 5f bands of plutonium, so the real states at the Fermi level may be quite different.", "r²SCAN can give a metal moments that are too large, or that the real one lacks, and can choose the wrong order."], "values": {"filled_shells": {"Pu 6d": {"electrons_per_atom": 2.3, "centre_eV": -3.16, "lower_mark_eV": -8.2, "upper_mark_eV": -0.7}, "Pu 5f": {"electrons_per_atom": 5.4, "centre_eV": -1.02, "lower_mark_eV": -1.8, "upper_mark_eV": -0.4}, "Pt 5d": {"electrons_per_atom": 8.9, "centre_eV": -3.77, "lower_mark_eV": -4.9, "upper_mark_eV": -2.6}, "In 5s": {"electrons_per_atom": 0.9, "centre_eV": -6.25, "lower_mark_eV": -9.3, "upper_mark_eV": -2.2}, "In 5p": {"electrons_per_atom": 1.9, "centre_eV": -3.39, "lower_mark_eV": -8.1, "upper_mark_eV": -0.8}, "Ge 4s": {"electrons_per_atom": 1.2, "centre_eV": -8.73, "lower_mark_eV": -9.9, "upper_mark_eV": -4.8}, "Ge 4p": {"electrons_per_atom": 2.7, "centre_eV": -2.69, "lower_mark_eV": -5.6, "upper_mark_eV": -1.1}}, "states_at_the_fermi_level_per_eV_per_atom": 0.79, "mean_states_per_eV_per_atom_in_ranges_from_the_fermi_level": {"−1.5 to 0 eV": 1.43, "−0.3 to 0 eV": 0.52, "0 to 0.3 eV": 1.03, "0 to 1.5 eV": 0.83}, "shares_at_the_fermi_level_percent": {"Pu 5f": 80, "Pu 6d": 10, "In 5p": 4, "Ge 4p": 2, "Pt 5d": 1, "In 5s": 1, "the rest": 2}, "states_at_the_fermi_level_per_eV_per_atom_of_its_element": {"Pu 6d": 0.23, "Pu 5f": 1.89, "Pt 5d": 0.083, "In 5s": 0.019, "In 5p": 0.095, "Ge 4s": 0.014, "Ge 4p": 0.066}}, "structure": {"cell": {"a": 7.37, "c": 4.396}, "sites": [["Pu", "3f", 0.414, 0, 0], ["Pt", "1a", 0, 0, 0], ["In", "3g", 0.7577, 0, 0.5], ["Ge", "2d", "1/3", "2/3", 0.5]], "relaxed_in": "r²SCAN", "starting_structure": "a calculated one from the Open Quantum Materials Database"}, "ground_state": {"method": "r²SCAN", "program": "our DFT code", "energy_above_hull_meV_per_atom": 0, "magnetic_order": "ferromagnetic"}, "notes_on_the_results": {"notes": ["Within 1.5 eV of the Fermi level the density of states, per eV and atom and averaged over about 0.1 eV, is highest (2.24) at −0.70 eV. It stays above half of that from −1.63 to −0.48 eV, which reaches beyond those 1.5 eV. Within 1.5 eV of the Fermi level it is lowest (0.45) at −0.20 eV."]}, "run_times": {"this_property": ["Our DFT code, r²SCAN single point with density of states (9 atoms, 288 k-points, 1,815-point k-mesh for the density of states, spin-polarised): 1.9 min on 16 vCPUs (Intel Xeon)."]}}